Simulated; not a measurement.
{"formula": "Pd12AgSn3", "space_group": "P4/mmm", "property": "plasma frequency and Fermi velocity", "method": {"name": "r²SCAN", "program": "The DFT code and BoltzTraP2 26.3.1", "known_error": "In our tests on 28 metals, its plasma frequencies missed the measured ones by 13% in the median and were mostly too high, most of all in the magnets Fe and FeSn, at 1.7 and 2.6 times the measured."}, "notes": ["BoltzTraP2 interpolated the bands from 3570 irreducible k-points. The sums over the Fermi surface are at 300 K, without spin–orbit coupling. The plasma frequency is Drude's, unscreened. All electrons are taken to have one mean free path λ, which isn't calculated. Correlations that make electrons heavier are left out."], "values": {"plasma_frequency_eV": 2.94, "rms_fermi_velocity_1e5_m_per_s": 2.69, "resistivity_times_mean_free_path_1e-16_ohm_m2": 17.6, "lowest_plasma_frequency_eV": 2.63, "highest_plasma_frequency_eV": 3.08, "resistivity_times_mean_free_path_along_best_axis_1e-16_ohm_m2": 16.8, "resistivity_times_mean_free_path_along_worst_axis_1e-16_ohm_m2": 19.4}, "structure": {"cell": {"a": 4.007, "c": 15.839}, "sites": [["Pd", "1a", 0, 0, 0], ["Pd", "1b", 0, 0, 0.5], ["Pd", "2g", 0, 0, 0.25], ["Pd", "4i", 0, 0.5, 0.1249], ["Pd", "4i", 0, 0.5, 0.374], ["Ag", "1c", 0.5, 0.5, 0], ["Sn", "1d", 0.5, 0.5, 0.5], ["Sn", "2h", 0.5, 0.5, 0.2458]], "relaxed_in": "r²SCAN", "starting_structure": "a calculated one from the Alexandria database"}, "ground_state": {"method": "r²SCAN", "program": "dft", "energy_above_hull_meV_per_atom": 23, "magnetic_order": "none"}, "notes_on_the_results": {"notes": ["The plasma frequency is 3.08 eV in the ab plane and 2.63 along c, with a root mean square of 2.94. On their own k-mesh, these sums have 0.72 states per eV and atom at the Fermi level.", "The resistivity times λ is 16.8 × 10⁻¹⁶ Ω m² in the ab plane and 19.4 along c, with a harmonic mean of 17.6."]}, "run_times": {"this_property": ["r²SCAN single point with band energies, 18 runs (16 atoms, 196 k-points): from 12 s (bands at 90 k-points) to 1.7 min (bands at 595 k-points) on 16 vCPUs, summing to 12 min.", "BoltzTraP2, band interpolation and Boltzmann transport, 5 runs (16 atoms): from 3 s (13 bands, 40 irreducible k-points) to 16 s (13 bands, 1,309 irreducible k-points) on 4 vCPUs (AMD EPYC), summing to 31 s.", "BoltzTraP2, band interpolation and Boltzmann transport (16 atoms, 13 bands, 3,570 irreducible k-points): 65 s on 32 vCPUs (Intel Xeon).", "Together these used 3.9 vCPU-hours."]}}